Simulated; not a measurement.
{"formula": "Mn(CO3)2", "space_group": "R-3", "property": "magnetic ground state among collinear orders", "method": {"name": "r²SCAN+U+rVV10 (U = 1.7 eV on Mn)", "program": "dft", "known_error": "On oxides and halides with a U in our tests, it told rightly whether a magnet has a net moment or is an antiferromagnet in 158 of 184, missed measured ordered moments by 0.3 μB on average, and gave an order to 10 of 11 that really have none. Its competing phases and elements may have used any of our builds. Put on one zero, their energies agreed within 0.13 meV per atom in nine of ten, but about one magnetic run in fifty ended in another state."}, "notes": ["The moments are spins alone, and a site's is that within a sphere whose radius is about 0.4 of its atom's shortest bond.", "In our tests on oxides, the gap in r²SCAN with a U missed measured ones by 0.5 eV on average, and was about as often too wide as too narrow."], "caution": "Some of these results are doubtful; see the notes after them.", "structure": {"cell": {"a": 4.545, "c": 15.064}, "sites": [["Mn", "3a", 0, 0, 0], ["C", "6c", 0, 0, 0.262], ["O", "18f", 0.0298, 0.2955, 0.7394]], "relaxed_in": "r²SCAN+U+rVV10 (U = 1.7 eV on Mn)", "starting_structure": "a calculated one from the Alexandria database"}, "values": {"magnetic_order": "ferromagnetic", "kind_of_order_is_decided_in_this_method": false, "net_moment_μB_per_formula_unit": 3.0, "magnetisation_T": 0.39, "site_moments_μB": {"Mn": 2.72}, "list_of_orders": [{"order": "spins opposed in none of the Mn–Mn pairs at 4.55 Å and all at 5.67 Å", "energy_meV_per_magnetic_atom": 0.0}, {"order": "spins opposed in none of the Mn–Mn pairs at 4.55 Å and half at 5.67 Å", "energy_meV_per_magnetic_atom": 0.0}, {"order": "parallel spins", "energy_meV_per_magnetic_atom": 0}, {"order": "spins opposed in 1/3 of the Mn–Mn pairs at 4.55 Å and 5/6 at 5.67 Å", "energy_meV_per_magnetic_atom": 8.1}]}, "ground_state": {"method": "r²SCAN+U+rVV10", "program": "dft", "energy_above_hull_meV_per_atom": 59}, "notes_on_the_results": {"notes": ["By their coarse meshes of k-points, the list's energies can be several meV off.", "Learned potentials relaxed some other structures of this formula and put them higher, and DFT didn't calculate them, so one may still be lower.", "The magnetic order is undecided, since the lowest states are too close to rank with confidence. One of them has opposed spins and no net moment, and the values are for another.", "This is the lowest state found from 11 collinear starts. The list's distances and energies, per Mn, are from rougher runs with fewer k-points, on the structure relaxed from parallel spins. With the full k-points, and relaxed only where that promised a gain, the best other state lies within 0.1 meV per Mn of it. The list leaves out further states, from +16.5 up."]}}